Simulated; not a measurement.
{"formula": "Bi4TeS5", "space_group": "C2/m", "property": "Bader charges", "method": {"name": "r²SCAN+rVV10, with Bader's analysis of the density", "program": "our DFT code", "known_error": "In our tests on over 100 crystals, our DFT code's and VASP's mean charges of an element differed by 0.01 e in the median, and by about 0.3 e at most, in perchlorates, where our DFT code's match a calculation with all the electrons."}, "notes": ["Sites are numbered by element in the order of the structure's list, and are given only where an element's atoms differ by 0.05 e or more.", "A Bader charge is not an oxidation state: in a salt it's usually smaller, and in an alloy it also counts how the atoms share the space.", "Our own script averages the atoms' charges, and gives any maximum of the density on a bond between two like atoms of a non-metal or metalloid to those atoms.", "The values leave out spin–orbit coupling.", "The remaining notes are on the crystal's structure and ground state.", "The ground state's two gaps alone don't show whether spin–orbit coupling has inverted the bands.", "Without spin–orbit coupling, the gap in r²SCAN+rVV10 of a compound of Pb, Bi or Po can be far wider than the real one, as it is in PbTe and Bi₂Te₃.", "With spin–orbit coupling a gap in r²SCAN+rVV10 is usually too narrow, unless the bands are inverted, so it needn't be nearer the real one than the gap without."], "values": {"mean_charges_e": {"Bi": 1.25, "Te": -0.6, "S": -0.88}, "charges_of_unlike_sites_e": {"Bi1": 1.32, "Bi2": 1.18, "S1": -0.9, "S2": -0.92, "S3": -0.83}, "mean_basin_volumes_Å3": {"Bi": 23.5, "Te": 33.6, "S": 32.9}}, "structure": {"cell": {"a": 17.809, "b": 4.118, "c": 8.388, "beta": 105.87}, "sites": [["Bi", "4i", 0.186, 0, 0.1182], ["Bi", "4i", 0.4797, 0, 0.7108], ["Te", "2a", 0, 0, 0], ["S", "2c", 0, 0, 0.5], ["S", "4i", 0.338, 0, 0.1209], ["S", "4i", 0.3309, 0, 0.6523]], "relaxed_in": "r²SCAN+rVV10", "starting_structure": "a calculated one from the Alexandria database"}, "ground_state": {"method": "r²SCAN+rVV10", "program": "our DFT code", "energy_above_hull_meV_per_atom": 134, "magnetic_order": "none"}, "run_times": {"this_property": ["Our DFT code, r²SCAN+rVV10 single point with Bader charges (10 atoms, 135 k-points): 9 s on 16 vCPUs (AMD EPYC)."]}}